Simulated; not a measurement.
{"formula": "Ba2Cd2As2O", "space_group": "P6_3/mmc", "property": "band gap", "method": {"name": "HSE06, without phonons or spin–orbit coupling, but for the values that name the coupling", "program": "dft", "known_error": "In our tests on 150 semiconductors to which it gave 1 to 4 eV, HSE06 missed the measured gap by 0.3 eV on average, and was up to about 1 eV too narrow in ionic ones."}, "notes": ["In our tests on 16 gaps under 4 eV, HSE06 with the coupling was 0.2 eV narrower than measured on average, and it can be 1 eV narrower in an ionic crystal."], "structure": {"cell": {"a": 4.52, "c": 20.151}, "sites": [["Ba", "2a", 0, 0, 0], ["Ba", "2b", 0, 0, 0.25], ["Cd", "4f", "1/3", "2/3", 0.1367], ["As", "4f", "1/3", "2/3", 0.6035], ["O", "2c", "1/3", "2/3", 0.25]], "relaxed_in": "r²SCAN+rVV10", "starting_structure": "a calculated one from the Open Quantum Materials Database"}, "values": {"band_gap_eV": 1.01, "gap_type": "direct", "valence_top_at": "Γ", "conduction_bottom_at": "Γ", "least_direct_gap_eV": 1.01, "band_gap_with_spin_orbit_eV": 0.92}, "ground_state": {"method": "r²SCAN+rVV10", "program": "dft", "energy_above_hull_meV_per_atom": 0, "band_gap_eV": 0.73, "magnetic_order": "none"}, "notes_on_the_results": {"notes": ["The gap with spin–orbit coupling is HSE06's, less the 0.09 eV that the coupling takes from the gap in r²SCAN on this structure."]}, "run_times": {"this_property": ["HSE06 single point (14 atoms, 72 k-points): 42 s on 16 vCPUs (Intel Xeon).", "r²SCAN single point, 2 runs (14 atoms): 11 s (50 k-points) and 19 s (128 k-points) on 4 vCPUs (Intel Xeon).", "r²SCAN single point with band energies (14 atoms, 98 k-points, bands at 52 k-points): 18 s on 16 vCPUs (Intel Xeon).", "r²SCAN single point with band energies (14 atoms, 98 k-points, bands at 3 k-points): 15 s on 4 vCPUs (Intel Xeon).", "r²SCAN+SOC single point with band energies (14 atoms, 72 k-points, with a search for the band edges over many further k-points): 19 s on 16 vCPUs (Intel Xeon).", "Together these used 24 vCPU-minutes.", "Of these, the runs added for a study of the band edges with spin–orbit coupling (methods run: r²SCAN, r²SCAN+SOC) used 13 vCPU-minutes.", "A calculation may also rest on runs that weren't added for it."]}}